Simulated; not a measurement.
{"property": "core-level binding energies and their shifts (XPS)", "surface": "bare monoclinic HfO₂(-111)", "species": "SiH3Cl (chlorosilane), after a reaction on the surface. It is split into SiH3 (bonded to the surface's O) and Cl (bonded to the surface's Hf). Within the adsorbate 1 Si–Cl bond opened.", "structure_from": "r²SCAN+rVV10 in our DFT code relaxed it, after a search with a learned potential. That search was for the whole adsorbate and met this product on the way, so other products may lie lower, and the barrier to it wasn't calculated. In that functional it lies at -2.39 eV from the clean slab and the free adsorbate.", "series": ["Core levels of the products of the adsorption of the chlorosilanes on bare monoclinic HfO₂(-111), changing the number of Cl", "Core levels of the products of the adsorption of SiH3Cl on bare oxides, changing the oxide", "Core levels of the products of the adsorption of SiH3Cl on monoclinic HfO₂(-111), changing how the surface is ended"], "slab": "The slab was cut from the bulk crystal, with 3 trilayers, of which the lowest is held. Its back is bare and relaxed. Here its cell has 72 O, 36 Hf, Si, 3 H and Cl in all, on 1.31 nm², which makes 0.76 of the added species per nm².", "definition": "A binding energy is the energy that takes one electron out of that atom's core shell, with the other electrons relaxed and the nuclei held, as in the main line of an X-ray photoelectron spectrum (XPS). It counts from the clean face's vacuum level, with the substrate's own lines held where they are on the clean face, as spectra are aligned in practice. A measured spectrum counts from the sample's Fermi level, and so lies several eV lower, so it's the distances between the lines here, the substrate's included, that compare with one. A shift is this line less the other, so that a positive one is a higher binding energy. Its initial-state part is the change in the depth of the shell's Kohn–Sham level without a hole, and its final-state part is the rest, which is negative where the hole is better screened. Satellites, multiplets and vibrations are left out.", "method": "Plane-wave PAW DFT in VASP 6.6.1, in r²SCAN, HSE06 and PBEsol, all on that one structure, with a cutoff of 450 eV, real-space projectors, Gaussian smearing of 0.05 eV, the Γ point, and the Coulomb kernel cut off across the vacuum. The PAW files are O, Hf_sv_GW, Si_GW, H and Cl_GW. Each energy is the difference of two self-consistent total energies, with and without the hole (ΔSCF). The hole is spherical and has no spin, and the rest of the core is frozen. The runs have no spin. The electron leaves the slab. Our own classical correction turns the thin slab, with a hole in every cell, into a thick solid with one hole. It treats the hole as a charge in a layered dielectric (after Komsa and Pasquarello, Phys. Rev. Lett. 110, 095505, 2013), whose permittivity is the slab's own answer to a field in r²SCAN. With a hole the bands' fillings are held, with few or no empty bands, so VASP's warnings of too few bands and of their order are expected. The energy is minimised until a step gains under 3 meV, or for at most 16 steps (twice, if those still gain over 30), in PBEsol from the ground state's orbitals, and then in each other functional from the last one's. That aims at the state which grows out of the ground state, though where the hole pulls an empty level down, electrons can drift into it. Charges are Bader's, from critic2, and count the hole's own. They're only a rough guide to a shift, since a hole makes its atom's basin swell, and the border between two atoms of one element moves easily. So a species' gain of Bader electrons overstates what the hole draws from the slab, most of all where its atom is bonded to the surface. A bond here is a distance within about 0.4 Å of the sum of two covalent radii. For H that is 0.3 Å, so a line's fragment may be named without an H that bridges to the surface.", "scale": "The calculation gives only differences, so each functional is made to match one measured line of each element, which no shift depends on: Si 2p3/2 at 107.1 eV in SiH4 gas (our estimate from the 107.3 eV that Ozaki et al., 2016 give for Si 2p, which we take for the doublet's centre); Cl 2p3/2 at 207.39 eV in HCl gas (as given by Beach, 1985); Hf 4f7/2 at 14.2 eV from the Fermi level in hafnium (as given by the X-Ray Data Booklet), with HSE06 made to match r²SCAN on HfCl4 gas instead; O 1s at 539.9 eV in H2O gas (as given by Ozaki et al., 2016). ", "known_errors": "Our lab check was on OH, water and small molecules on oxides, half of them on TiO₂. r²SCAN missed 14 measured shifts between two lines of one element in one sample by 0.30 eV on average, or 11% of their mean size (HSE06 by 0.31 eV and PBEsol by 0.29 eV), and by 1.1 at most, and had the right sign in 14 of the 14 of 0.2 eV or more. It missed 4 distances between lines of unlike elements by 0.34 eV on average, or 0.16% (HSE06 by 0.26 eV and PBEsol by 0.53 eV), and by 0.5 at most. That met our own marks. It had no case like this one, with such a species on this sort of substrate, so these values' errors may be larger. A transition metal's own line in a compound is less sure: r²SCAN missed 6 measured shifts of Ti, Cr, Fe and Co between gases by 0.45 eV on average, or 18% (HSE06 by 0.30 eV). The scale of Hf is set in a metallic crystal, and carries over to other materials less well. On such scales r²SCAN's binding energies of gases were off from measurements by -0.1 to +0.1 eV for Sn, -1.2 to -0.3 eV for Ti, -1.1 to -0.3 eV for Cr, +0.3 to +0.4 eV for Fe and +0.2 to +0.9 eV for Co (at most 0.3%), and no other element was tested. A distance between such a line and another element's has that error too, and shifts between like compounds should be surer. On the molecules by which we chose the PAW files, r²SCAN's shifts differed on average from those of all-electron PySCF, whose whole core relaxes, by 0.18 eV for Si (7%; 6 molecules; 0.11 eV in the final-state part alone), 0.09 eV for Cl (3%; 7 molecules; 0.03 eV in the final-state part alone), 0.04 eV for Hf (2%; 3 molecules; 0.25 eV in the final-state part alone) and 0.03 eV for O (2%; 8 molecules; 0.05 eV in the final-state part alone). In tests on a few insulators and semiconductors, a line moved by 0.03 eV on average and 0.16 at most with the holes twice as far apart, at the same coverage (21 holes, in PBEsol); by 0.03 eV on average and 0.10 at most with a thicker slab (9 holes, in PBEsol); by 0.01 eV on average and 0.08 at most with a finer k-mesh (15 holes, in PBEsol); by 0.03 eV on average and 0.13 at most with a cutoff of 600 eV and exact projectors (9 holes, in r²SCAN). Between our thin slabs of one compound, the distance of the substrate's own lines from each other varies by up to about 0.4 eV (0.7 in SrTiO₃). No shift of a surface species from a free molecule was checked against measurements, and such a one also has the error of the face's vacuum level. The lines are for this coverage, and include the field of the species in the other cells. In three PBEsol tests outside metals, a quarter of the coverage moved a line by 0.14 to 0.37 eV, or 14 to 27% of the species' change to the vacuum level. A line also depends on its structure: bonds 0.02 Å shorter moved one molecule's Hf 4f by 0.22 eV.", "substrate": {"about": "Its own lines are of a hole on one atom near the clean slab's middle, which is only 4 Å under its outermost atoms, moved by their initial-state shifts to the mean of that element's atoms there.", "binding_energy_eV": {"Hf 4f7/2": {"r²SCAN": 21.57, "HSE06": 21.54, "PBEsol": 21.24}, "O 1s": {"r²SCAN": 535.48, "HSE06": 535.48, "PBEsol": 535.65}}, "standard_deviation_of_those_atoms'_levels_in_r²SCAN_eV": {"Hf": 0.1, "O": 0.33}, "electronic_permittivity_in_the_slab's_middle_in_r²SCAN": 4.5, "change_of_the_vacuum_level_from_the_clean_face's_in_r²SCAN_eV": 0.07}, "lines": [{"line": "Si 2p3/2", "atom": "Si1", "which_is": "Si in SiH3, bonded to 3 H, and to O of the surface", "atoms_like_it_with_itself": 1, "bond_lengths_ang": {"H": [1.48, 1.49, 1.49], "surface O": [1.64]}, "height_over_the_clean_face's_outermost_heavy_atom_ang": 1.5, "binding_energy_eV": {"r²SCAN": 106.58, "HSE06": 106.63, "PBEsol": 106.48}, "shifts": [{"from": "free SiH3Cl's Si bonded to 3 H and Cl", "eV": {"r²SCAN": -1.47, "HSE06": -1.43, "PBEsol": -1.51}, "initial-state_part_in_r²SCAN_eV": -0.2, "final-state_part_in_r²SCAN_eV": -1.27}], "in_r²SCAN": {"bader_charge_without_and_with_the_hole_e": [2.77, 2.15], "species'_gain_of_bader_electrons_with_the_hole": 0.3, "correction_for_the_hole's_images_already_included_eV": 2.57}}, {"line": "Cl 2p3/2", "atom": "Cl2", "which_is": "Cl, bonded to 2 Hf of the surface", "atoms_like_it_with_itself": 1, "bond_lengths_ang": {"surface Hf": [2.54, 3.03]}, "height_over_the_clean_face's_outermost_heavy_atom_ang": 0.9, "binding_energy_eV": {"r²SCAN": 203.41, "HSE06": 203.41, "PBEsol": 203.47}, "shifts": [{"from": "free SiH3Cl's Cl bonded to Si", "eV": {"r²SCAN": -2.85, "HSE06": -2.82, "PBEsol": -2.81}, "initial-state_part_in_r²SCAN_eV": -0.93, "final-state_part_in_r²SCAN_eV": -1.92}], "in_r²SCAN": {"bader_charge_without_and_with_the_hole_e": [-0.71, 0.03], "species'_gain_of_bader_electrons_with_the_hole": 0.24, "correction_for_the_hole's_images_already_included_eV": 2.4}}, {"line": "Hf 4f7/2", "atom": "Hf3", "which_is": "surface Hf bonded to 6 O, and to Cl of the species", "atoms_like_it_with_itself": 2, "bond_lengths_ang": {"O": [2.05, 2.13, 2.13, 2.19, 2.21, 2.21], "species Cl": [2.54]}, "height_over_the_clean_face's_outermost_heavy_atom_ang": -1.3, "binding_energy_eV": {"r²SCAN": 21.72, "HSE06": 21.69, "PBEsol": 21.38}, "shifts": [{"from": "the substrate's own line", "eV": {"r²SCAN": 0.15, "HSE06": 0.16, "PBEsol": 0.14}, "initial-state_part_in_r²SCAN_eV": 0.11, "final-state_part_in_r²SCAN_eV": 0.04}], "in_r²SCAN": {"bader_charge_without_and_with_the_hole_e": [2.62, 2.74], "range_of_the_like_atoms'_initial-state_shifts_from_this_one_eV": [0.0, 0.22], "correction_for_the_hole's_images_already_included_eV": 2.2}}, {"line": "O 1s", "atom": "O4", "which_is": "surface O bonded to 2 Hf, and to Si of the species", "atoms_like_it_with_itself": 1, "bond_lengths_ang": {"Hf": [2.18, 2.19], "species Si": [1.64]}, "height_over_the_clean_face's_outermost_heavy_atom_ang": 0.1, "binding_energy_eV": {"r²SCAN": 536.51, "HSE06": 536.49, "PBEsol": 536.58}, "shifts": [{"from": "the substrate's own line", "eV": {"r²SCAN": 1.02, "HSE06": 1.0, "PBEsol": 0.93}, "initial-state_part_in_r²SCAN_eV": 0.27, "final-state_part_in_r²SCAN_eV": 0.75}], "in_r²SCAN": {"bader_charge_without_and_with_the_hole_e": [-1.51, -0.89], "correction_for_the_hole's_images_already_included_eV": 2.38}}], "agreement_of_the_functionals": {"shifts_whose_sign_they_agree_on": 4, "shifts_whose_sign_they_disagree_on": 0, "their_mean_span": "0.06 eV, or 4% of the shifts' mean size"}, "clean_face's_top_atoms'_binding_energies_in_r²SCAN_eV": ["O bonded to 2 Hf, 0.0 Å deep: 534.35", "Hf bonded to 6 O, 1.4 Å deep: 21.67", "O bonded to 3 Hf, 0.5 Å deep: 535.17", "Hf bonded to 7 O, 1.4 Å deep: 21.33", "O bonded to 4 Hf, 2.2 Å deep: 535.37", "O bonded to 3 Hf, 1.0 Å deep: 535.04", "O bonded to 3 Hf, 2.5 Å deep: 535.28"], "structure": {"about": "In Å, with z along the outward normal. The atoms with lines are numbered, and the rest of the species and the slab's nearest atoms follow.", "cell_ang": [[11.87, 0.0, 0.0], [-4.945, 11.033, 0.0], [0.0, 0.0, 22.0]], "atoms": ["Si1 0.00 0.00 0.00", "Cl2 -4.77 -0.09 -0.58", "Hf3 -5.27 -1.26 -2.78", "O4 -0.62 -0.69 -1.36", "H 1.07 0.98 -0.35", "H -1.10 0.74 0.67", "H 0.56 -1.02 0.91", "O -7.21 -1.77 -2.36", "O -4.03 0.26 -3.62", "O -4.88 -3.27 -3.37", "Hf 0.47 -1.58 -3.03", "O -6.49 0.54 -3.00", "Hf -2.34 0.20 -2.38", "O -5.68 -1.38 -4.95", "O -3.20 -1.78 -2.21", "O -1.26 -0.57 -3.90", "O 2.88 1.99 -2.07", "O -0.92 1.82 -2.36", "O -0.75 -3.17 -2.60", "Hf 0.98 2.38 -2.91", "O -3.32 2.11 -2.00", "O 2.21 -1.60 -1.91", "O 1.39 0.38 -3.41", "Hf -5.24 2.16 -2.89", "Hf -4.54 -3.20 -5.47", "Hf -8.43 -0.04 -2.67", "Hf -4.39 0.22 -5.73", "Hf -2.79 -3.76 -2.64", "O -6.34 2.94 -1.47", "O -3.25 -1.63 -5.66"]}, "run_times": ["the ground state of a slab in VASP, in PBEsol and then r²SCAN and then HSE06, with its answer to a field (113 atoms): 2,729 s on 16 vCPUs (AMD EPYC).", "a core hole of a slab in VASP, in PBEsol and then r²SCAN and then HSE06, 4 runs (113 atoms): 2,023 to 2,417 s each on 16 vCPUs (AMD EPYC)."]}